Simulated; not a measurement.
{"formula": "Sc2HfNiIr2Al3", "space_group": "Amm2", "property": "Mössbauer parameters", "of": {"nucleus": "193Ir"}, "method": {"name": "r²SCAN", "program": "dft", "known_error": "These runs use's own PAW data, which differ from the ground state's."}, "notes": ["Spin–orbit coupling is left out, which can move the gradients at and beside Hf and Ir. In our tests it moved some heavy elements' by next to nothing, and Bi's in Bi₂Se₃ by over half."], "structure": {"cell": {"a": 3.544, "b": 11.952, "c": 7.014}, "sites": [["Sc", "4d", 0, 0.2036, 0], ["Hf", "2a", 0, 0, 0.3931], ["Ni", "2a", 0, 0, 0.7897], ["Ir", "4e", 0.5, 0.1627, 0.2978], ["Al", "2b", 0.5, 0, 0.0373], ["Al", "4e", 0.5, 0.124, 0.6758]], "relaxed_in": "r²SCAN", "starting_structure": "a calculated one from the Open Quantum Materials Database"}, "values": {"sites": {"Ir": {"isomer_shift_mm_per_s": 2.02, "quadrupole_splitting_mm_per_s": 4.92, "Vzz_1e21_V_per_m2": 31.8, "asymmetry": 0.14, "Vzz_axis": "along a"}}}, "ground_state": {"method": "r²SCAN", "program": "dft", "energy_above_hull_meV_per_atom": 60, "magnetic_order": "none"}, "notes_on_the_results": {"notes": ["The parameters are for atoms at rest. Velocities are for the γ ray of 73 keV. The splitting has the sign of eQVzz, for the ground level's tabulated quadrupole moment Q of +751 mb (Stone, IAEA, INDC(NDS)-0833, 2021).", "By Löwdin's projections in the DFT code, Ir's d orbitals hold 8.14 electrons, and dxy + dx²−y² − (dxz + dyz)/2 − dz² is −0.02, with z along the axis of Vzz. These counts move charge from anions to cations, so they compare only between sites with like neighbours, and to about 0.03 electron. A positive imbalance makes Vzz more positive, but uneven p orbitals, which aren't counted, often outweigh it.", "The isomer shift is against Ir metal, from the density at the nucleus by a straight line that is fitted to the measured shifts of 7 sites. So few sites make the known error itself unsure, and five of them are complex ions, which we calculated in salts of our own choice."]}, "run_times": {"this_property": ["r²SCAN single point with electric field gradients (9 atoms, 2,688 k-points): 7.5 min on 4 vCPUs (Intel Xeon).", "r²SCAN single point with electric field gradients on a coarser k-mesh as a check (9 atoms, 1,248 k-points): 3.0 min on 4 vCPUs (Intel Xeon).", "r²SCAN single point (9 atoms, 600 k-points): 45 s on 4 vCPUs (AMD EPYC).", "Together these used 45 vCPU-minutes."]}}